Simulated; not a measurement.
{"formula": "Ag3Au7Al2", "space_group": "P-1", "property": "Bader charges", "method": {"name": "r²SCAN, with Bader's analysis of the density", "program": "our DFT code", "known_error": "In our tests on over 100 crystals, our DFT code's and VASP's mean charges of an element differed by 0.01 e in the median, and by about 0.3 e at most, in perchlorates, where our DFT code's match a calculation with all the electrons."}, "notes": ["Sites are numbered by element in the order of the structure's list, and are given only where an element's atoms differ by 0.05 e or more.", "A Bader charge is not an oxidation state: in a salt it's usually smaller, and in an alloy it also counts how the atoms share the space.", "Our own script averages the atoms' charges, and gives any maximum of the density on a bond between two like atoms of a non-metal or metalloid to those atoms.", "Electrons between the atoms, as in an electride, count as an atom's unless the density has a maximum there.", "The values leave out spin–orbit coupling."], "structure": {"cell": {"a": 4.925, "b": 5.15, "c": 9.352, "alpha": 83.97, "beta": 83.22, "gamma": 68.74}, "sites": [["Ag", "1a", 0, 0, 0], ["Ag", "2i", 0.047, 0.0464, 0.6704], ["Au", "1e", 0.5, 0.5, 0], ["Au", "2i", 0.0426, 0.5224, 0.8203], ["Au", "2i", 0.5024, 0.2384, 0.5441], ["Au", "2i", 0.4688, 0.9831, 0.1628], ["Al", "2i", 0.4398, 0.4329, 0.2824]], "relaxed_in": "r²SCAN", "starting_structure": "a calculated one from the Alexandria database"}, "values": {"mean_charges_e": {"Ag": 0.18, "Au": -0.62, "Al": 1.92}, "charges_of_unlike_sites_e": {"Ag1": 0.27, "Ag2": 0.13, "Au1": -0.59, "Au2": -0.67, "Au3": -0.77, "Au4": -0.45}, "mean_basin_volumes_Å3": {"Ag": 17.6, "Au": 21.8, "Al": 6.9}}, "ground_state": {"method": "r²SCAN", "program": "our DFT code", "energy_above_hull_meV_per_atom": 59, "magnetic_order": "none"}, "run_times": {"this_property": ["Our DFT code, r²SCAN single point with Bader charges (12 atoms, 420 k-points): 52 s on 16 vCPUs (Intel Xeon)."]}}